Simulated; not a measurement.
{"title": "Br• taking H from (*Ge)(*GeH)₂GeH, on Ge(110), with one H on each top Ge atom", "sort": "abstraction by a radical", "process": "chemical etching, by neutral molecules or atoms in a vacuum, with no ions, light or solvent", "equation": "(*Ge)(*GeH)₂GeH + Br(g) → (*Ge)(*GeH)₂Ge• + HBr(g)", "notation": "A star marks an atom that is bound to the rest of the solid, a dot a dangling bond, and (g) one molecule or atom in the gas.", "surface": "Ge(110), with one H on each top Ge atom.", "molecules": ["Br, bromine atom"], "series": [{"series": "A radical takes an atom from the surface (the surface: Ge(110), with one H on each top Ge atom; the site: 1; the bond: to H; the atom's end groups: H; the atom's bonds to the solid: 3)", "what_changes": "the etchant", "here": "Br"}, {"series": "A radical takes an atom from the surface (the etchant: Br; the atom's end groups: H; the atom's bonds to the solid: 3; the kind of bond: an end group's)", "what_changes": "the surface and its site", "here": "Ge(110), with one H on each top Ge atom; site 1; (*Ge)(*GeH)₂GeH; bond to H"}], "method": {"slab": "The slab was cut from the bulk crystal, with 5 atomic layers and an H-capped back. The lowest layer and its H are held. For this record DFT relaxed all but the 24 held atoms of the slab's 84 (Ge₆₀H₂₄), in a periodic cell of 12.00 by 11.31 Å at 90° (1.36 nm²) that is 27.5 Å high. The cell's sides and the held atoms' places were set beforehand, with our DFT code, another plane-wave PAW code.", "dft": "Plane-wave PAW DFT in VASP 6.6.1, with a cutoff of 500 eV, a 2×2 mesh of k-points shifted from Γ by 0.5 and 0.5 of a step, Gaussian smearing of 0.01 eV and a dipole correction. Each gas is one molecule in a box, at the same cutoff. The PAW datasets are VASP's Br_GW, Ge_GW, Ge_d and H_GW, whose projectors are applied in real space on slabs. Of an element's two, the one with the d shell as valence is for its atoms in the bonds that the search named, those that leave, those bound to N, O or F before the step, and a gas's. Structures were converged on r²SCAN+rVV10's own forces, to 0.045 eV/Å unless a doubt says otherwise, by our optimiser, in which a learned potential only chooses the next point. Each energy is then a single point from a fresh start, with its total moment held at a whole number. Where a closed shell on a slab had orbitals that polarise easily, or a narrow gap, a start with opposed moments was tried too, and a triplet if that won, if the gap was narrow or, in r²SCAN+rVV10, if one atom had filled and empty levels close together. A molecule with a small gap was tried at other total moments. Other methods began from r²SCAN+rVV10's moments, and on a slab kept an open shell's total. The lowest state is given, and that search can miss a lower one. The values in HSE06-D3(BJ), rev-vdW-DF2 and RPBE are such single points on r²SCAN+rVV10's structures, and not those methods' own minima or saddles. RPBE has no dispersion term, so can put a state that dispersion binds, as it does a large adsorbed molecule, far too high. Short launches in RPBE start each run, seed its spins, and print the charges of r²SCAN+rVV10's orbitals, which they then hold still. Their energies and forces, of which VASP can warn, aren't used. HSE06's exact exchange is on VASP's coarser grid (PRECFOCK = Fast), which by an estimate puts about 1% of such cases off by 0.02 to 0.05 eV, or over 10% of a small value.", "search": "Paths were searched with the potential PET-MAD (PET-MAD-S 1.6, learned from r²SCAN without spin), with D3(BJ) added. From 1 choice of reacting atoms it relaxed 368 poses with the bonds half made, tried to climb from 5 of them to saddles, and drove the bonds from 30 other starts, and found 21 paths, repeats included. 2 of the lowest paths were then tried in DFT. The record gives one that runs downhill from the gas if there is one, and otherwise the lowest, preferring those without side reactions. Each saddle has a negative curvature in DFT, and was followed down on both sides. A lower path, or another reaction altogether, may exist. Any barrier between the gas and the path's start wasn't searched for in DFT. Beside those counts, a second search from 22 new starts, with another learned potential, offered DFT no further path. The lowest product was also sought by a second search, from new starts.", "zero_point_terms": "They are harmonic, from the vibrations of 8 atoms at and around the reacting bonds, with all the others held. DFT's are from central differences of 0.03 Å, which soften the turning of an X–H, so that a free H₂'s or HF's reads up to about 200i cm⁻¹. "}, "known_errors": ["For five abstractions of H from silanes and germane by H or Br atoms in the gas, whose measured activation energies are 0.03 to 0.22 eV, r²SCAN+rVV10 and HSE06-D3(BJ) gave no barrier, and CCSD(T) on r²SCAN+rVV10's paths was 67% too low, so all missed our mark. These checks, and any counts of repeated searches, are from calculations in our DFT code, another code. The quickest 26 of 28 steps that were searched afresh in both codes had the same sort of outcome, though in one a search found only a part of the path. Their r²SCAN+rVV10 barriers and other energies differed by a mean 0.018 eV (under 2%), and by at most 0.05 eV but for two reaction energies (0.13 and 0.28 eV), whose searches probably found different products. The other 2 weren't compared.", "In a random 44 steps with a whole barrier, a harder search from another seed moved that by a mean 0.04 eV (3%), and lowered no highest saddle by over 0.05 eV, but in two it found only a barrier 0.3 or 0.5 eV (5 or 48%) higher. Of eight with a partial or stray path, it lowered one by 1.05 eV (75% of those barriers' mean). Of 11 with no barrier, it gave a saddle in one. ", "Energies are electronic ones, extrapolated to no smearing, with no zero-point, thermal or entropy terms and no spin–orbit coupling. They hold for this slab and coverage, and the slab's size wasn't varied for this case."], "doubts": ["Semilocal DFT spreads an unpaired electron too widely, which usually lowers a radical's barriers, and can remove them.", "Spin–orbit coupling is left out. It lowers a free halogen atom more than a bound one, so energies from the gas are too low, slightly for Cl and most for I.", "Some of these results are doubtful; see the notes after them."], "reacting_bonds": {"mechanism_searched": "The radical takes H from Ge, and leaves with it.", "site_and_mechanism": "directly", "bonds_to_form": ["Br85–H73"], "bonds_to_break": ["Ge49–H73"]}, "outcome": "One saddle was found on the path. The etchant first binds elsewhere (Ge50–Br85), so the path starts from there.", "values": [{"quantity": "barrier, from where the etchant first binds, with further reactions", "definition": "The energy of the saddle less that of the path's start. It isn't that of the equation as written, since other bonds have changed too (in the path's start, Ge46–Ge50 parted).", "eV": {"r²SCAN+rVV10": 0.55, "HSE06-D3(BJ)": 0.73, "rev-vdW-DF2": 0.4, "RPBE": 0.59}, "agreement": "The slab's 3 methods with dispersion span 0.33 eV, or 60% of r²SCAN+rVV10's value.", "zero_point_term_to_add_eV": {"r²SCAN+rVV10": -0.02}}, {"quantity": "saddle's energy from the gas, for a later part of the step", "definition": "The energy of the saddle less that of the reactants apart. It's negative where the saddle lies below the gas's level.", "eV": {"r²SCAN+rVV10": -0.69, "HSE06-D3(BJ)": -0.47, "rev-vdW-DF2": -0.97, "RPBE": -0.54}, "agreement": "The slab's 3 methods with dispersion agree on the sign, and span 0.50 eV, or 72% of r²SCAN+rVV10's value. RPBE, without dispersion, has the same sign as r²SCAN+rVV10.", "zero_point_term_to_add_eV": {"r²SCAN+rVV10": 0.0}}, {"quantity": "reverse barrier, for a part of the step", "definition": "The energy of the saddle less that of the path's end.", "eV": {"r²SCAN+rVV10": 0.45, "HSE06-D3(BJ)": 0.67, "rev-vdW-DF2": 0.27, "RPBE": 0.43}, "agreement": "The slab's 3 methods with dispersion span 0.40 eV, or 89% of r²SCAN+rVV10's value.", "zero_point_term_to_add_eV": {"r²SCAN+rVV10": 0.03}}, {"quantity": "largest rise, with further reactions", "definition": "Each method's own largest rise from one state to a later one, between the reactants and the products, among the states that it calculated. In r²SCAN+rVV10 it's from the path's start to the saddle. It isn't that of the equation as written, since other bonds have changed too (in the path's start, Ge46–Ge50 parted).", "eV": {"r²SCAN+rVV10": 0.55, "HSE06-D3(BJ)": 0.73, "rev-vdW-DF2": 0.43, "RPBE": 0.59}, "agreement": "The slab's 3 methods with dispersion span 0.30 eV, or 55% of r²SCAN+rVV10's value.", "zero_point_term_to_add_eV": {"r²SCAN+rVV10": -0.02}}, {"quantity": "reaction energy", "definition": "The energy of the products apart less that of the reactants apart. It's negative where the step releases energy. The surface after was relaxed from this path's end, and may not be in its lowest form.", "eV": {"r²SCAN+rVV10": -0.85, "HSE06-D3(BJ)": -0.8, "rev-vdW-DF2": -0.94, "RPBE": -0.95}, "agreement": "The slab's 3 methods with dispersion agree on the sign, and span 0.14 eV, or 16% of r²SCAN+rVV10's value. RPBE, without dispersion, has the same sign as r²SCAN+rVV10.", "zero_point_term_to_add_eV": {"r²SCAN+rVV10": -0.04}}, {"quantity": "reaction energy before anything leaves", "definition": "The energy of the path's end less that of the reactants apart.", "eV": {"r²SCAN+rVV10": -1.14, "HSE06-D3(BJ)": -1.14, "rev-vdW-DF2": -1.24, "RPBE": -0.97}, "agreement": "The slab's 3 methods with dispersion agree on the sign, and span 0.10 eV, or 9% of r²SCAN+rVV10's value. RPBE, without dispersion, has the same sign as r²SCAN+rVV10.", "zero_point_term_to_add_eV": {"r²SCAN+rVV10": -0.03}}, {"quantity": "desorption energy of what leaves", "definition": "The energy of the products apart less that of the path's end. It includes the surface's relaxation afterwards, and no barrier to it was searched for.", "eV": {"r²SCAN+rVV10": 0.29, "HSE06-D3(BJ)": 0.34, "rev-vdW-DF2": 0.3, "RPBE": 0.02}, "agreement": "The slab's 3 methods with dispersion agree on the sign, and span 0.05 eV, or 17% of r²SCAN+rVV10's value.", "zero_point_term_to_add_eV": {"r²SCAN+rVV10": -0.01}}], "notes": ["A separate search over sites and conformers found no product of this equation alone that lies more than 0.05 eV below this path's.", "In the potential, 20 of the 21 paths that were found reached the product with no saddle.", "HSE06-D3(BJ)'s values, and any that build on them, are less sure for the saddle, where r²SCAN+rVV10's gap is under 0.3 eV, since exact exchange on so few k-points can open a false gap."], "states": {"about": "All of these are r²SCAN+rVV10's, unless a key names another method. An atom's number is its place in the cell, and a bonded neighbour is any atom within about 1.3 times the sum of the covalent radii, which at a saddle can be a mere contact. Energies count from the surface before the step, with any arriving gas far away. An imaginary wavenumber is from DFT's curvature along a direction that the optimiser's model gave, so its size is roughly a lower limit. Stiff vibrations are the harmonic ones above 1300 cm⁻¹, of the atoms around the reacting bonds alone. An atom's moment is that within its Voronoi cell. A slab's gap and edges are those of the whole thin slab at its k-points, surface states and underside included, so they aren't the material's own. Those points omit Γ, so they can overstate even the slab's gap, and serve only to compare states. Where a molecule has no bound empty level, its LUMO is a state of its box. The dipole is the whole cell's, and is positive where its positive end is on top. Bader's charges are left out where their basins were doubtful, and on a slab with covalent bonds between like atoms, where their signs can mislead. Hirshfeld's are on another scale, and are usually several times smaller. ", "in_order": [{"state": "the surface before the step", "is": "a minimum", "lengths_Å": {"Ge49–H73": 1.54}, "stiff_vibrations_per_cm": [2040, 2063, 2066], "bonded_neighbours_Å": {"Ge49": "H73 1.54, Ge57 2.43, Ge55 2.43, Ge45 2.44", "H73": "Ge49 1.54"}, "hirshfeld_charges_e": {"Ge49": 0.06, "H73": -0.06}, "gap_eV": {"r²SCAN+rVV10": 2.13, "HSE06-D3(BJ)": 2.47}, "band_edges_from_the_vacuum_eV": {"r²SCAN+rVV10": {"highest_filled": -4.97, "lowest_empty": -2.84}, "HSE06-D3(BJ)": {"highest_filled": -5.15, "lowest_empty": -2.68}}, "dipole_e_Å": -0.01}, {"state": "the arriving gas", "is": "an atom of Br", "bonded_neighbours_Å": {"Br85": "none"}, "hirshfeld_charges_e": {"Br85": 0.0}, "moments_muB": {"molecule": 1.0, "Br85": 1.0}}, {"state": "the path's start", "is": "a minimum", "energy_eV": -1.25, "lengths_Å": {"Br85–H73": 4.14, "Ge49–H73": 1.54}, "stiff_vibrations_per_cm": [2044, 2066, 2070], "bonded_neighbours_Å": {"Ge49": "H73 1.54, Ge55 2.43, Ge57 2.43, Ge45 2.44", "H73": "Ge49 1.54", "Br85": "Ge50 2.36"}, "hirshfeld_charges_e": {"Ge49": 0.06, "H73": -0.06, "Br85": -0.16}, "moments_muB": {"cell": 1.0, "Ge46": 0.5}, "gap_eV": {"r²SCAN+rVV10": 0.75, "HSE06-D3(BJ)": 1.07}, "dipole_e_Å": -0.37, "other_bonds_since_the_reactants": "Ge50–Br85 formed, and Ge46–Ge50 parted"}, {"state": "the saddle", "is": "a saddle", "energy_eV": -0.69, "lengths_Å": {"Br85–H73": 2.61, "Ge49–H73": 1.55}, "angles_deg": {"Ge49–H73–Br85": 161}, "stiff_vibrations_per_cm": [1908, 2079, 2081], "bonded_neighbours_Å": {"Ge49": "H73 1.55, Ge55 2.43, Ge57 2.43, Ge45 2.44", "H73": "Ge49 1.55", "Br85": "none"}, "hirshfeld_charges_e": {"Ge49": 0.06, "H73": -0.05, "Br85": -0.28}, "moments_muB": {"cell": 1.0, "Br85": 0.28}, "gap_eV": {"r²SCAN+rVV10": 0.06, "HSE06-D3(BJ)": 0.09}, "dipole_e_Å": -0.86}, {"state": "the path's end", "is": "a minimum", "energy_eV": -1.14, "lengths_Å": {"Br85–H73": 1.49, "Ge49–H73": 2.17}, "stiff_vibrations_per_cm": [1788, 2071, 2074], "bonded_neighbours_Å": {"Ge49": "Ge57 2.43, Ge55 2.43, Ge45 2.43", "H73": "Br85 1.49", "Br85": "H73 1.49"}, "hirshfeld_charges_e": {"Ge49": 0.03, "H73": 0.01, "Br85": -0.1}, "moments_muB": {"cell": 1.0, "Ge49": 0.35, "H73": 0.15, "Br85": 0.12}, "gap_eV": {"r²SCAN+rVV10": 0.62, "HSE06-D3(BJ)": 0.94}, "dipole_e_Å": -0.31}, {"state": "the surface after the step", "is": "a minimum", "stiff_vibrations_per_cm": [2062, 2065], "bonded_neighbours_Å": {"Ge49": "Ge55 2.43, Ge57 2.43, Ge45 2.44"}, "hirshfeld_charges_e": {"Ge49": 0.01}, "moments_muB": {"cell": 1.0, "Ge49": 0.57}, "gap_eV": {"r²SCAN+rVV10": 0.81, "HSE06-D3(BJ)": 1.14}, "band_edges_from_the_vacuum_eV": {"r²SCAN+rVV10": {"highest_filled": -4.88, "lowest_empty": -4.07}, "HSE06-D3(BJ)": {"highest_filled": -5.04, "lowest_empty": -3.9}}, "dipole_e_Å": -0.04}, {"state": "the leaving gas", "is": "a molecule of HBr", "lengths_Å": {"Br85–H73": 1.42}, "stiff_vibrations_per_cm": [2648], "bonded_neighbours_Å": {"H73": "Br85 1.42", "Br85": "H73 1.42"}, "hirshfeld_charges_e": {"H73": 0.09, "Br85": -0.09}, "homo_lumo_gap_eV": {"r²SCAN+rVV10": 6.78, "HSE06-D3(BJ)": 7.31}}]}, "structures": {"about": "Positions in Å of the reacting groups and the atoms that hold them, with the vacuum along +z. The minima and saddles are r²SCAN+rVV10's. The slab is periodic in its plane, so two bonded atoms may be printed a cell apart.", "the path's start": "Ge45 6.00 -0.01 13.23; Ge49 6.00 1.41 15.22; Ge50 6.00 -3.72 16.12; Ge55 4.01 2.80 15.23; Ge57 8.00 2.80 15.23; H73 6.00 0.49 16.46; Br85 6.00 -3.15 18.41", "the saddle": "Ge45 6.00 0.01 13.25; Ge49 6.00 1.40 15.25; Ge50 6.00 -4.12 15.33; Ge55 4.02 2.81 15.22; Ge57 7.99 2.81 15.22; H73 6.00 0.47 16.49; Br85 6.04 -1.70 17.96", "the path's end": "Ge45 6.00 -0.01 13.24; Ge49 6.00 1.45 15.19; Ge50 6.00 -4.22 15.22; Ge55 4.00 2.82 15.22; Ge57 8.00 2.82 15.22; H73 6.00 0.34 17.06; Br85 6.01 -0.30 18.41"}, "notes_on_the_results": {"doubts": ["By the path's start, Ge46–Ge50 parted too. The equation doesn't show that, and the energies include it.", "Another proposed path, which might be lower, came to nothing in DFT. A self-consistent calculation didn't converge.", "One of the potential's lowest adsorbed complexes reacted as DFT relaxed it, by this step or another, so there may be a way with no barrier.", "By the path's start Ge50 has already moved by over 1 Å, with Ge46–Ge50 parted. No saddle was located for that, and one may lie higher."]}, "run_times": ["search for the step's paths with the learned potential PET-MAD and D3(BJ), 2 runs (85 atoms): 1,255 to 1,438 s each on 16 vCPUs (AMD EPYC, Intel Xeon).", "starts for a second search with the learned potential PET-MAD and D3(BJ), 2 runs (85 atoms): 109 to 172 s each on 8 vCPUs (AMD EPYC, Intel Xeon).", "searches for saddles and their ends with a learned potential, and not DFT, 2 runs (85 atoms): 3 to 7 s each on one shared H100.", "r²SCAN+rVV10 relaxation in VASP, with the learned potential PET-MAD choosing the steps, 6 runs (83 to 85 atoms): 609 to 26,703 s each on 32 vCPUs (AMD EPYC, Intel Xeon).", "r²SCAN+rVV10 single point in VASP, after a rough start in RPBE, 9 runs (83 to 85 atoms): 324 to 1,107 s each on 32 vCPUs (AMD EPYC, Intel Xeon).", "r²SCAN+rVV10 relaxation of a molecule in VASP, with the learned potential PET-MAD choosing the steps, 3 runs (1 to 2 atoms): 55 to 99 s each on 8 vCPUs (AMD EPYC).", "r²SCAN+rVV10 single point of a molecule in VASP, after a rough start in RPBE, 3 runs (1 to 2 atoms): 95 to 435 s each on 8 vCPUs (AMD EPYC, Intel Xeon).", "r²SCAN+rVV10 search for saddles and their ends in VASP, with the learned potential PET-MAD choosing the steps, 2 runs (85 atoms): 19,957 to 35,349 s each on 32 vCPUs (AMD EPYC).", "search for the lowest product with the learned potential PET-MAD and D3(BJ) (85 atoms): 57 s on 16 vCPUs (Intel Xeon).", "first guesses at the step's saddles with the learned potential PET-MAD and D3(BJ) (85 atoms): 165 s on 16 vCPUs (AMD EPYC).", "relaxations with a learned potential, and not DFT (83 atoms): 4 s on one shared H100.", "checks of the proposed structures with the learned potential PET-MAD and D3(BJ) (85 atoms): 28 s on 8 vCPUs (AMD EPYC).", "rev-vdW-DF2 single point of a molecule in VASP, after a rough start in RPBE, 3 runs (1 to 2 atoms): 33 to 129 s each on 8 vCPUs (AMD EPYC, Intel Xeon).", "RPBE single point of a molecule in VASP, after a rough start in RPBE, 3 runs (1 to 2 atoms): 18 to 75 s each on 8 vCPUs (AMD EPYC, Intel Xeon).", "HSE06-D3(BJ) single point of a molecule in VASP, after a rough start in RPBE, 3 runs (1 to 2 atoms): 21 to 101 s each on 8 vCPUs (AMD EPYC, Intel Xeon).", "rev-vdW-DF2 single point in VASP, after a rough start in RPBE (84 atoms): 277 s on 16 vCPUs (AMD EPYC).", "RPBE single point in VASP, after a rough start in RPBE (84 atoms): 179 s on 16 vCPUs (AMD EPYC).", "HSE06-D3(BJ) single point in VASP, after a rough start in RPBE, 6 runs (83 to 85 atoms): 1,569 to 19,261 s each on 32 vCPUs (AMD EPYC, Intel Xeon).", "rev-vdW-DF2 single point in VASP, after a rough start in RPBE, 5 runs (83 to 85 atoms): 319 to 544 s each on 32 vCPUs (AMD EPYC, Intel Xeon).", "RPBE single point in VASP, after a rough start in RPBE, 5 runs (83 to 85 atoms): 207 to 422 s each on 32 vCPUs (AMD EPYC).", "r²SCAN+rVV10 force constants by finite differences in VASP, 6 runs (83 to 85 atoms): 4,226 to 11,112 s each on 32 vCPUs (AMD EPYC).", "r²SCAN+rVV10 force constants by finite differences in VASP, 3 runs (1 to 2 atoms): 201 to 319 s each on 8 vCPUs (AMD EPYC, Intel Xeon)."]}